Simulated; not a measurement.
{"formula": "K4Nb2S11", "space_group": "Pca2_1", "property": "relaxed structure and ground state", "method": {"name": "rev-vdW-DF2", "program": "VASP 6.6.1", "in_general": "The crystal is relaxed with density functional theory in VASP, a plane-wave PAW code, using rev-vdW-DF2, a nonlocal van der Waals functional, with spin. DFT starts from a learned potential's guess (PET-MAD or PET-OMat) where that lies near the starting structure, and from the starting structure too where the guess goes far. A few collinear magnetic orders are tried wherever a moment survives, and the relaxation keeps the starting symmetry unless such an order lowers it. All this is at 0 K, for perfectly ordered crystals, without zero-point energy, spin–orbit coupling or a Hubbard U. VASP gives the energies, forces and stresses, and our own optimiser moves the atoms and the cell, with the stress corrected for the finite cutoff."}, "values": {"volume_Å3_per_atom": 25.56, "density_g_per_cm3": 2.66, "formation_energy_eV_per_atom": -0.984, "band_gap_eV": 1.36, "least_direct_gap_eV": 1.36, "magnetic_order": "none"}, "structure": {"cell": {"a": 13.134, "b": 7.413, "c": 17.849}, "sites": [["K", "4a", 0.0367, 0.212, 0], ["K", "4a", 0.0858, 0.184, 0.2978], ["K", "4a", 0.2122, 0.7993, 0.151], ["K", "4a", 0.2244, 0.6491, 0.8984], ["Nb", "4a", 0.0619, 0.2584, 0.7454], ["Nb", "4a", 0.1213, 0.2025, 0.5574], ["S", "4a", 0.0192, 0.4708, 0.6421], ["S", "4a", 0.02, 0.0221, 0.6502], ["S", "4a", 0.0475, 0.7604, 1.003], ["S", "4a", 0.0631, 0.4019, 0.4508], ["S", "4a", 0.0851, 0.7455, 0.3095], ["S", "4a", 0.102, 0.5818, 0.7312], ["S", "4a", 0.1613, 0.0083, 0.7991], ["S", "4a", 0.1827, 0.2536, 0.8545], ["S", "4a", 0.1903, 0.9706, 0.4942], ["S", "4a", 0.2346, 0.4117, 0.0743], ["S", "4a", 0.2453, 0.2298, 0.663]], "relaxed_in": "rev-vdW-DF2", "starting_structure": "a measured one from the Crystallography Open Database", "before_relaxation": {"space_group": "Pca2_1", "cell": {"a": 13.107, "b": 7.471, "c": 17.966}, "sites": [["K", "4a", 0.0452, 0.2098, 0], ["K", "4a", 0.0868, 0.179, 0.2975], ["K", "4a", 0.2196, 0.805, 0.1467], ["K", "4a", 0.2297, 0.6535, 0.8939], ["Nb", "4a", 0.0589, 0.259, 0.7413], ["Nb", "4a", 0.1165, 0.2082, 0.5527], ["S", "4a", 0.0139, 0.4718, 0.6401], ["S", "4a", 0.019, 0.0261, 0.6455], ["S", "4a", 0.0513, 0.7569, 0.9962], ["S", "4a", 0.0571, 0.4064, 0.4484], ["S", "4a", 0.084, 0.744, 0.3036], ["S", "4a", 0.0963, 0.5806, 0.7279], ["S", "4a", 0.1587, 0.0143, 0.7973], ["S", "4a", 0.179, 0.2597, 0.8488], ["S", "4a", 0.1853, 0.9848, 0.4884], ["S", "4a", 0.2408, 0.4174, 0.0695], ["S", "4a", 0.2427, 0.2385, 0.656]]}}, "measured": ["Measured at 293 K: a = 13.107 Å, b = 7.471 Å and c = 17.966 Å (European Journal of Solid State and Inorganic Chemistry 33, 527, 1996; COD 4030817). The relaxed volume is 1.2% smaller. In the measured cell, the relaxed fractional coordinates put every atom within 0.14 Å of its measured place."], "notes_on_the_results": {"notes": ["Relaxed K₄Nb₂S₁₁: space group Pca2_1, 68 atoms in the primitive cell, 25.56 Å³ per atom, 2.66 g/cm³", "Neighbours: K1 has 8 S at 3.24 to 3.77 Å [3 more S at 4.01 to 4.08 Å]. K2 has 8 S at 3.19 to 3.57 Å [3 more S at 4.02 to 4.08 Å]. K3 has 10 S at 3.20 to 3.89 Å [2 more S at 4.26 to 4.29 Å]. K4 has 8 S at 3.05 to 3.60 Å [1 more S at 3.91 Å]. Nb1 and Nb2 have 7 S (6 at 2.25 to 2.53 and 1 at 2.83 to 2.84 Å) [distorted NbS₇ pentagonal bipyramid]. S1 and S11 have 1 S at 2.10 Å, 2 Nb (1 at 2.49 to 2.50 and 1 at 2.83 to 2.84 Å) and 2 K at 3.25 to 3.64 Å. S2 has 2 Nb at 2.50 and 2.51 Å (88° apart) and 4 K (3 at 3.28 to 3.35 and 1 at 3.89 Å). S3, S4, S6, S8 and S10 have 1 S at 2.09 to 2.10 Å, 1 Nb at 2.44 to 2.53 Å (S–S–Nb 63 to 67°) and 3 K at 3.08 to 3.60 Å. S5 has 1 Nb at 2.25 Å and 4 K (3 at 3.05 to 3.31 and 1 at 3.77 Å). S7 has 1 S at 2.09 Å, 1 Nb at 2.46 Å (S–S–Nb 66°) and 4 K at 3.30 to 3.57 Å. S9 has 1 Nb at 2.25 Å and 3 K (1 at 3.14, 1 at 3.28 and 1 at 3.33 Å). The shortest Nb–Nb distance is 3.47 Å and K–Nb 3.85 Å.", "Formation energy: −0.984 eV per atom, from bcc K (space group Im-3m), bcc Nb (space group Im-3m) and orthorhombic S₈ (space group Fddd).", "Magnetism: no moments survive from a start with parallel spins.", "Band gap (rev-vdW-DF2): 1.36 eV, direct, at the zone-boundary point k = (0, 0.5, 0). The conduction bands are as low at a point near k = (0.33, 0.5, 0), to within 0.01 eV. Here k is in the reciprocal axes of the conventional cell."]}, "run_times": {"this_calculation": ["The learned potential PET-MAD, first guess at the structure, which DFT may not use (68 atoms): 13 s on 4 vCPUs (Intel Xeon).", "VASP, rev-vdW-DF2 single point, 2 runs (68 atoms): 19 min (4 k-points, spin-polarised, light settings) and 27 min (16 k-points) on 32 vCPUs (Intel Xeon).", "The learned potential PET-OMat, finite-difference Hessian to precondition DFT's relaxation (68 atoms): 19 s on 4 vCPUs (Intel Xeon).", "VASP, rev-vdW-DF2 relaxation (68 atoms, 4 k-points, 5 steps): 58 min on 32 vCPUs (Intel Xeon).", "VASP, rev-vdW-DF2 single point with band energies (68 atoms, 6 k-points, bands at 58 k-points): 64 min on 32 vCPUs (AMD EPYC).", "Together these used 89 vCPU-hours."]}}